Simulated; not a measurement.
{"formula": "BaCrS3", "space_group": "Pnma", "property": "plasma frequency and Fermi velocity", "method": {"name": "r²SCAN", "program": "The DFT code and BoltzTraP2 26.3.1", "known_error": "In our tests on 28 metals, its plasma frequencies missed the measured ones by 13% in the median and were mostly too high, most of all in the magnets Fe and FeSn, at 1.7 and 2.6 times the measured."}, "notes": ["BoltzTraP2 interpolated the bands from 976 irreducible k-points. The sums over the Fermi surface are at 300 K, without spin–orbit coupling. The plasma frequency is Drude's, unscreened. All electrons are taken to have one mean free path λ, which isn't calculated. Correlations that make electrons heavier are left out.", "These are the figures of the magnetic order that is given, and can change much with that order.", "The remaining notes are on the crystal's structure and ground state.", "Without a U, r²SCAN can turn an insulating sulfide or selenide with moments into a metal, as r²SCAN did GaV₄S₈ in our tests, though most such metals had no gap in HSE06 either.", "r²SCAN can give a metal moments that are too large, or that the real one lacks, and can choose the wrong order."], "caution": "Some of these results are doubtful; see the notes after them.", "values": {"plasma_frequency_eV": 0.6, "rms_fermi_velocity_1e5_m_per_s": 1.3, "resistivity_times_mean_free_path_1e-16_ohm_m2": 207, "lowest_plasma_frequency_eV": 0.53, "highest_plasma_frequency_eV": 0.68, "resistivity_times_mean_free_path_along_best_axis_1e-16_ohm_m2": 155, "resistivity_times_mean_free_path_along_worst_axis_1e-16_ohm_m2": 275}, "structure": {"cell": {"a": 5.743, "b": 6.818, "c": 11.295}, "sites": [["Ba", "4c", 0.2485, 0.25, 0.0865], ["Cr", "4c", 0.0466, 0.25, 0.7326], ["S", "4c", 0.2968, 0.25, 0.582], ["S", "8d", 0.2152, 0.5105, 0.3326]], "relaxed_in": "r²SCAN", "starting_structure": "a calculated one from the Open Quantum Materials Database"}, "ground_state": {"method": "r²SCAN", "program": "dft", "energy_above_hull_meV_per_atom": 86, "magnetic_order": "antiferromagnetic"}, "notes_on_the_results": {"notes": ["The plasma frequency is 0.68 eV along b, 0.59 along c and 0.53 along a, with a root mean square of 0.60. On their own k-mesh, these sums have 0.18 states per eV and atom at the Fermi level.", "The resistivity times λ is 155 × 10⁻¹⁶ Ω m² along b, 228 along a and 275 along c, with a harmonic mean of 207.", "In this method it has few carriers, whose number rests on a slight overlap of the bands, so these figures are only rough."]}, "run_times": {"this_property": ["r²SCAN single point with band energies, 8 runs (20 atoms, 180 k-points, spin-polarised): from 39 s (bands at 57 k-points) to 98 s (bands at 320 k-points) on 16 vCPUs (AMD EPYC), summing to 10 min.", "BoltzTraP2, band interpolation and Boltzmann transport, 4 runs (20 atoms, 16 bands): from 4 s (57 irreducible k-points) to 8 s (976 irreducible k-points) on 4 vCPUs (AMD EPYC), summing to 20 s.", "Together these used 2.8 vCPU-hours."]}}